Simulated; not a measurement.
{"material": "amorphous SiO₂/largely crystalline HfO₂ with an oxide layer of Sn, at 10.9×10¹⁴ cations/cm²", "family": "thinner and thicker dipole layers between amorphous silica and largely crystalline hafnia", "design": {"dopant": "Sn", "codopant": null, "share": 50, "cations": 12}, "added_cations_1e14_per_cm2": {"Sn": 10.88}, "method": "Learned potentials made this structure. NEP89 quenched the two films, and PET-MAD relaxed them, and then, with every mass set to 25 u, melted the middle of the stack at 5000 K, held it at 3200 K for 4.5 ps, cooled it to 1400 K in 9 ps and then to 100 K, and relaxed it. r²SCAN at 500 eV (PAW, Γ point, dipole correction) then relaxed it for up to 12 steps, towards 0.12 eV/Å. Atoms tagged 0 stayed where the potentials put them, and those tagged 2 moved as one body. The undoped stacks' and crystalline oxides' values were calculated beforehand in the DFT code, with the same PAW files. A threshold shift is the vacuum step of a blank, which is the same stack with a layer of HfO₂, less this stack's. The blank's layer has as many cations as this one. What HSE06 adds to the blank is taken from a blank with eight. No cell was tested for whether bonds still join the silica to the hafnia.", "check_against_measurements": "At this dose the method failed its check. With La, Al and Y, mean shifts from the blank were 0.37 V off, where predicting no shift gives 0.29, though the three came out in the measured order. From the stack with no layer, which wasn't the check's zero, they were 0.20 V off. The measured values were interpolated or scaled from other doses, and the other elements and quantities are unchecked at this one. No measured shift was compared for Sn.", "limits": "There is no silicon channel, gate metal or fixed charge, and the layer was put at the interface by hand. The potentials have no explicit long-range electrostatics. PET-MAD's energies favour large dipoles more than r²SCAN's do, so it probably exaggerates differences between layers. The slab's free faces can set its gap. The melt's height is fixed by an assumed volume for each oxide, which the added thickness mostly repeats.", "note": "This is one small glass. Its step scatters from glass to glass by 0.6 to 1.2 V, depending on the layer, so only the mean of many is a prediction. A state's shares are as the DFT code divides it among the atoms, and another division would give other shares.", "zero_of_the_shifts": "The blank only adds HfO₂ to HfO₂, which should shift nothing, yet its vacuum step lies 0.41 ± 0.05 V from that of the stack with no layer, for an unknown cause. So the zero of these shifts is unsure by about that much, and those from the blank were mostly more negative than the measured ones.", "threshold_shift_of_all_cells_V": {"mean": 0.073, "standard_error": 0.07, "cells": 122, "mean_from_the_stack_with_no_layer": 0.473}, "r2SCAN": {"vacuum_step_hafnia_less_silica_eV": -1.565, "slab_gap_eV": 2.014, "highest_filled_state_shares": {"Si": 0.0, "O": 0.94, "Hf": 0.06, "Sn": 0.0}, "lowest_empty_state_shares": {"Si": 0.02, "O": 0.6, "Hf": 0.02, "Sn": 0.36}, "threshold_shift_V": 0.923, "largest_force_left_eV_per_angstrom": 0.379, "dopants": {"Sn": {"effective_coordination_number": 5.12, "oxygen_bond_angstrom": 2.051, "share_of_its_oxygens_on_Si": 0.29, "share_of_its_oxygens_on_Hf": 0.29}}, "Si_O_Si_bridges": 43, "oxygens_on_one_Si": 10, "O_O_bonds": 0}, "structure_from_the_learned_potentials": {"cell_angstrom": [10.5, 10.5, 31.0], "elements": "Si Si O O Si O Si O Si Si O O O O O O Si O O Si O O Si O O O O O Si O O O O Si O O Si Si O O Si O Si Si O O Si Si O O O O O O Si O O O O O O O Si O O Si O Si Si O O Si O O O O O O Hf O Hf O O O Hf O O O O O O O Hf O O Hf O O O Hf O Hf Hf Hf Hf O Hf O Hf Hf O Hf O O O O O Hf O O Hf Hf O O Hf Hf O O O O O O O O O Hf Hf O O O Hf O Hf Hf O Sn Sn O O O Sn O O O O O O O O Sn O Sn O Sn O Sn O Sn O O Sn Sn O Sn O O Sn O O O", "tags": "010100001110000111011110010011111110011000011100010101100011100111101110222111122111211111221222111121221221211221212112212121111211122211211112111111111111111111111111111111111111", "positions_angstrom": [[4.026, 0.804, 6.157], [8.705, 4.803, 10.17], [7.85, 9.579, 5.311], [6.041, 7.858, 9.726], [6.425, 9.243, 6.069], [7.815, 1.216, 8.525], [9.622, 6.257, 5.986], [5.628, 2.714, 8.804], [5.096, 8.549, 10.864], [4.474, 5.106, 11.185], [8.762, 4.816, 11.777], [0.784, 2.546, 5.466], [5.471, 4.987, 5.517], [0.204, 5.222, 5.286], [9.85, 6.064, 7.605], [5.143, 7.918, 12.375], [7.036, 2.314, 9.421], [1.658, 10.211, 9.686], [6.724, 6.075, 7.578], [6.587, 6.416, 9.204], [10.193, 4.486, 9.645], [3.868, 3.783, 10.454], [10.081, 5.083, 12.702], [9.876, 7.841, 5.639], [8.093, 5.905, 5.477], [3.277, 6.193, 11.194], [2.8, 4.302, 5.405], [1.184, 4.244, 7.479], [8.418, 7.334, 13.58], [6.881, 1.846, 10.945], [1.533, 6.203, 9.257], [2.753, 2.178, 8.897], [5.361, 1.158, 15.804], [4.049, 3.23, 8.916], [5.672, 5.437, 10.129], [3.598, 0.368, 7.691], [8.024, 10.09, 8.435], [1.732, 6.435, 10.854], [5.932, 8.606, 15.292], [4.524, 2.376, 6.001], [1.084, 0.961, 5.769], [5.212, 10.276, 5.685], [9.383, 9.387, 5.881], [8.513, 9.495, 11.626], [7.144, 6.578, 14.298], [1.126, 0.999, 13.95], [1.238, 4.073, 5.867], [2.177, 0.593, 8.479], [4.113, 4.438, 7.658], [5.436, 10.141, 10.892], [6.049, 7.687, 5.67], [3.616, 8.591, 10.195], [2.629, 0.649, 5.289], [8.357, 9.621, 9.997], [6.195, 0.702, 11.837], [6.734, 9.429, 7.671], [9.28, 9.691, 7.486], [1.032, 0.646, 7.357], [7.864, 3.666, 9.449], [0.852, 5.504, 11.814], [1.286, 7.974, 11.129], [10.432, 10.447, 5.188], [4.257, 4.004, 6.101], [7.407, 10.351, 12.48], [8.113, 6.232, 9.712], [2.264, 9.206, 10.794], [9.891, 9.98, 12.326], [0.467, 5.274, 8.499], [2.105, 10.203, 13.64], [8.224, 7.938, 12.101], [2.576, 10.039, 12.135], [6.55, 6.152, 5.984], [5.518, 9.838, 25.0], [7.984, 8.418, 23.658], [2.968, 9.961, 25.113], [9.388, 2.824, 20.679], [6.584, 5.07, 19.544], [0.207, 1.268, 23.072], [2.709, 3.076, 19.658], [10.491, 9.989, 25.156], [9.82, 1.414, 24.803], [1.375, 4.685, 19.46], [0.231, 8.215, 23.087], [0.793, 3.127, 16.068], [9.586, 4.752, 24.671], [10.335, 3.745, 13.507], [3.92, 4.758, 19.368], [9.406, 6.572, 21.221], [4.316, 1.658, 19.194], [0.256, 4.841, 22.988], [3.079, 6.619, 25.041], [8.008, 4.566, 23.486], [5.358, 1.45, 21.057], [0.583, 3.078, 24.95], [8.452, 6.444, 25.131], [6.739, 10.023, 23.43], [3.261, 2.974, 14.903], [1.86, 5.68, 14.765], [5.447, 4.956, 23.068], [2.726, 6.372, 19.462], [5.547, 1.362, 23.195], [5.128, 8.291, 20.854], [4.223, 8.301, 24.552], [1.912, 3.074, 23.424], [7.986, 9.987, 19.769], [2.735, 8.328, 23.137], [1.624, 10.024, 23.507], [4.126, 6.554, 21.089], [4.274, 1.114, 24.804], [0.177, 1.147, 20.847], [1.258, 8.957, 19.114], [9.645, 8.093, 24.708], [0.392, 6.504, 25.012], [5.38, 8.455, 22.886], [2.813, 4.866, 23.197], [9.268, 8.269, 19.314], [5.8, 1.805, 25.812], [5.22, 4.822, 21.033], [1.452, 6.702, 21.121], [8.67, 3.024, 25.512], [6.949, 6.393, 23.614], [10.452, 4.695, 20.859], [8.058, 0.934, 24.082], [1.349, 2.982, 21.373], [4.342, 5.002, 24.706], [7.924, 6.623, 19.819], [6.725, 6.618, 21.54], [4.213, 10.174, 20.84], [6.653, 3.254, 17.632], [3.499, 3.078, 24.875], [1.371, 9.986, 21.48], [3.711, 8.18, 19.264], [3.546, 7.947, 15.172], [5.571, 6.83, 24.988], [2.753, 1.21, 23.283], [1.706, 6.528, 23.443], [7.739, 3.373, 19.509], [6.715, 8.345, 19.613], [6.031, 4.357, 25.492], [4.029, 3.046, 21.307], [3.061, 10.132, 19.135], [8.699, 1.374, 14.717], [0.131, 8.338, 20.91], [6.86, 2.871, 24.573], [3.337, 0.173, 14.577], [2.624, 4.527, 16.19], [1.966, 1.518, 15.965], [9.317, 9.982, 21.298], [9.058, 4.923, 19.34], [9.688, 0.548, 19.07], [5.064, 6.754, 14.03], [6.948, 1.283, 19.332], [1.178, 8.979, 14.265], [2.765, 10.481, 17.074], [6.792, 3.541, 14.717], [2.401, 6.245, 17.354], [1.749, 1.23, 19.498], [0.23, 0.28, 16.255], [6.596, 3.114, 21.133], [9.495, 3.112, 15.14], [5.128, 10.002, 17.861], [10.303, 9.548, 17.792], [8.203, 9.702, 17.441], [6.84, 4.862, 16.247], [0.02, 7.919, 16.653], [4.405, 9.687, 15.971], [9.694, 6.359, 13.662], [5.685, 1.476, 17.725], [4.914, 5.035, 12.772], [6.695, 10.309, 21.419], [9.899, 10.362, 14.32], [7.553, 8.228, 16.34], [2.898, 2.986, 17.473], [5.133, 2.618, 14.352], [7.299, 6.572, 17.359], [4.92, 5.422, 15.653], [1.636, 7.408, 15.663], [5.188, 1.4, 12.866], [8.704, 8.609, 14.659], [8.791, 4.542, 16.24]]}, "structure_after_r2SCAN": {"cell_angstrom": [10.5, 10.5, 31.0], "elements": "Si Si O O Si O Si O Si Si O O O O O O Si O O Si O O Si O O O O O Si O O O O Si O O Si Si O O Si O Si Si O O Si Si O O O O O O Si O O O O O O O Si O O Si O Si Si O O Si O O O O O O Hf O Hf O O O Hf O O O O O O O Hf O O Hf O O O Hf O Hf Hf Hf Hf O Hf O Hf Hf O Hf O O O O O Hf O O Hf Hf O O Hf Hf O O O O O O O O O Hf Hf O O O Hf O Hf Hf O Sn Sn O O O Sn O O O O O O O O Sn O Sn O Sn O Sn O Sn O O Sn Sn O Sn O O Sn O O O", "tags": "010100001110000111011110010011111110011000011100010101100011100111101110222111122111211111221222111121221221211221212112212121111211122211211112111111111111111111111111111111111111", "positions_angstrom": [[4.026, 0.804, 6.157], [8.728, 4.802, 10.169], [7.85, 9.579, 5.311], [6.119, 7.868, 9.637], [6.425, 9.243, 6.069], [7.815, 1.216, 8.525], [9.622, 6.257, 5.986], [5.628, 2.714, 8.804], [5.161, 8.555, 10.74], [4.519, 5.054, 11.128], [8.808, 4.834, 11.776], [0.784, 2.546, 5.466], [5.471, 4.987, 5.517], [0.204, 5.222, 5.286], [9.85, 6.064, 7.605], [5.241, 7.85, 12.208], [7.052, 2.332, 9.395], [1.664, 10.164, 9.646], [6.724, 6.075, 7.578], [6.637, 6.408, 9.18], [10.208, 4.468, 9.637], [3.869, 3.765, 10.414], [10.154, 5.098, 12.659], [9.876, 7.841, 5.639], [8.093, 5.905, 5.477], [3.344, 6.156, 11.22], [2.8, 4.302, 5.405], [1.184, 4.244, 7.479], [8.59, 7.383, 13.586], [6.96, 1.854, 10.918], [1.568, 6.189, 9.242], [2.742, 2.174, 8.887], [5.478, 1.389, 15.494], [4.047, 3.215, 8.883], [5.707, 5.442, 10.103], [3.598, 0.368, 7.691], [8.024, 10.09, 8.435], [1.808, 6.419, 10.831], [6.169, 8.675, 14.865], [4.524, 2.376, 6.001], [1.084, 0.961, 5.769], [5.212, 10.276, 5.685], [9.383, 9.387, 5.881], [8.53, 9.514, 11.602], [7.317, 6.506, 14.159], [1.196, 1.071, 13.656], [1.238, 4.073, 5.867], [2.177, 0.593, 8.479], [4.113, 4.438, 7.658], [5.464, 10.152, 10.825], [6.049, 7.687, 5.67], [3.686, 8.545, 10.059], [2.629, 0.649, 5.289], [8.346, 9.616, 9.983], [6.221, 0.72, 11.777], [6.734, 9.429, 7.671], [9.28, 9.691, 7.486], [1.032, 0.646, 7.357], [7.864, 3.693, 9.43], [0.904, 5.488, 11.746], [1.4, 7.963, 11.132], [10.432, 10.447, 5.188], [4.257, 4.004, 6.101], [7.395, 10.343, 12.456], [8.152, 6.237, 9.715], [2.361, 9.174, 10.705], [9.911, 10.06, 12.226], [0.467, 5.274, 8.499], [2.197, 10.322, 13.421], [8.334, 7.961, 12.105], [2.796, 10.058, 11.979], [6.55, 6.152, 5.984], [6.117, 9.938, 24.618], [8.583, 8.519, 23.276], [3.567, 10.062, 24.731], [9.904, 2.926, 20.302], [7.098, 5.18, 19.158], [0.807, 1.334, 22.695], [3.232, 3.181, 19.314], [11.09, 10.09, 24.774], [10.419, 1.515, 24.422], [1.899, 4.784, 19.135], [0.84, 8.341, 22.719], [1.099, 3.157, 15.948], [10.186, 4.853, 24.289], [10.459, 3.744, 13.419], [4.433, 4.854, 19.001], [9.943, 6.653, 20.888], [4.825, 1.619, 18.831], [0.845, 4.95, 22.616], [3.678, 6.719, 24.659], [8.607, 4.667, 23.105], [5.923, 1.531, 20.663], [1.182, 3.178, 24.568], [9.052, 6.545, 24.749], [7.338, 10.123, 23.048], [3.447, 3.098, 14.625], [2.155, 5.739, 14.468], [6.049, 5.046, 22.681], [3.248, 6.488, 19.109], [6.146, 1.463, 22.813], [5.676, 8.366, 20.495], [4.822, 8.401, 24.17], [2.512, 3.174, 23.042], [8.525, 10.111, 19.434], [3.334, 8.428, 22.756], [2.223, 10.125, 23.125], [4.677, 6.636, 20.717], [4.874, 1.215, 24.422], [0.663, 1.29, 20.508], [1.714, 8.908, 18.807], [10.244, 8.194, 24.326], [0.992, 6.605, 24.63], [5.986, 8.545, 22.517], [3.412, 4.966, 22.815], [9.751, 8.352, 19.026], [6.399, 1.905, 25.43], [5.752, 4.893, 20.653], [2.014, 6.811, 20.786], [9.269, 3.125, 25.13], [7.548, 6.493, 23.232], [10.968, 4.782, 20.508], [8.657, 1.035, 23.7], [1.881, 3.087, 21.028], [4.941, 5.102, 24.324], [8.44, 6.719, 19.446], [7.276, 6.742, 21.151], [4.764, 10.245, 20.575], [6.99, 3.356, 17.333], [4.098, 3.179, 24.493], [2.025, 10.087, 21.016], [4.247, 8.317, 18.917], [3.796, 8.068, 14.926], [6.17, 6.931, 24.606], [3.352, 1.31, 22.901], [2.305, 6.629, 23.061], [8.244, 3.494, 19.064], [7.222, 8.475, 19.212], [6.63, 4.458, 25.11], [4.577, 3.116, 20.934], [3.345, 10.189, 19.116], [8.934, 1.341, 14.868], [0.628, 8.394, 20.588], [7.459, 2.972, 24.191], [3.395, 0.274, 14.421], [2.865, 4.591, 15.925], [2.386, 1.6, 15.86], [9.896, 10.079, 20.99], [9.58, 5.038, 18.995], [10.234, 0.626, 18.763], [5.272, 6.854, 13.919], [7.463, 1.365, 18.931], [1.341, 9.029, 14.006], [3.356, 10.544, 16.998], [7.095, 3.626, 14.491], [2.776, 6.313, 17.048], [2.186, 1.396, 19.134], [0.769, 0.296, 16.039], [7.135, 3.206, 20.707], [9.768, 3.097, 15.09], [6.071, 9.941, 17.152], [10.764, 9.549, 17.506], [8.738, 9.853, 17.216], [7.174, 5.032, 15.938], [0.4, 7.907, 16.429], [4.715, 9.857, 15.598], [9.856, 6.384, 13.637], [6.177, 1.53, 17.317], [5.035, 4.864, 12.696], [7.263, 10.425, 21.048], [10.088, 10.382, 14.202], [7.532, 8.596, 16.343], [3.299, 3.061, 17.198], [5.326, 3.011, 13.979], [7.595, 6.758, 17.058], [5.164, 5.448, 15.436], [1.924, 7.464, 15.347], [5.228, 1.502, 12.757], [8.865, 8.658, 14.64], [9.091, 4.538, 16.198]]}, "run_times": ["melt and quench of 2 cells with the learned potential PET-MAD, 64 runs (180 atoms): 2,368 to 6,278 s each on 4 vCPUs (AMD EPYC, Intel Xeon).", "r²SCAN relaxation, 126 runs (180 atoms): 95 to 953 s each on 16 vCPUs (AMD EPYC, Intel Xeon).", "HSE06 single point, 4 runs (180 atoms): 495 to 912 s each on 16 vCPUs (AMD EPYC, Intel Xeon)."]}